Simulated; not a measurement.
{"fragment": "CF4", "formula": "CF4", "face": "Cu(111)", "about": "Part of a network of reactions for the thermal atomic layer deposition of Cu on itself. The slab was cut from the crystal at rev-vdW-DF2's lattice (a = 3.608 Å), and is 6.2 Å thick, with its lowest 50% of atoms held. In rev-vdW-DF2's tests of this slab with Cl, CO and an adatom, a finer k-mesh than the energies' moved an energy of adsorption by up to 0.02 eV (1.4%), a wider cell (where the site was the same) by 0.03 eV (2.2%), and more held layers by 0.04 eV (3.0%), where the percentages are of those energies' mean size.", "method": "Plane-wave PAW DFT. rev-vdW-DF2 made the structures and vibrations, from starts that learned potentials proposed, and r²SCAN+rVV10, optB88-vdW and RPBE are single points on those structures. optB88-vdW is close kin to rev-vdW-DF2, so their agreement shows little, and RPBE has no dispersion, so it binds large fragments too weakly. A star marks what is adsorbed. Each fragment is alone in its cell on a clean face, where a film that grows is crowded and rough. Energies are electronic, with no zero-point energy unless they say so. The slab is Cu64, with its lowest 32 atoms held, in a cell of 0.90 nm² by 25 Å, with a dipole correction. Its k-mesh is 2×2 shifted for structures and 4×4 shifted for energies, which are extrapolated from a Gaussian smearing of 0.2 eV. Each energy had a search for lower electronic states. rev-vdW-DF2's also tested for a magnet, and the other methods have spin only where it found one. Free molecules and solids were relaxed in rev-vdW-DF2 too, in cells and meshes of their own, and each method has one cutoff for them and the slab. Atoms count as bonded within 1.22 times the sum of their covalent radii plus 0.1 Å, and hollows of different stacking aren't told apart. Wavenumbers are with the slab held still, so by the reduced mass the stretch of a bond to one of its atoms is too low, by up to about half where that atom is much the lighter.", "search": "The learned potential PET-MAD relaxed 112 starts, which were made by docking it at random sites. It then tried 96 changes to the lowest. Another learned potential relaxed 144 more starts. DFT relaxed 5 of the proposed structures.", "known_errors": ["Against 9 binding energies of H, O and small molecules on Ru, Rh and Ir, derived from measurements, the mean absolute error was 0.33 eV (29% of the mean size) in rev-vdW-DF2, 0.49 (43%) in r²SCAN+rVV10, 0.33 (29%) in optB88-vdW and 0.29 (25%) in RPBE. In rev-vdW-DF2, all of them were too strong. RPBE's error is mostly that of NH₃ and two alkanes, which it binds too weakly or not at all. In rev-vdW-DF2, 7 differences between them of over 0.2 eV (0.61 on average) were 25% off, and 100% had the right sign. So rev-vdW-DF2 missed our pass mark (0.2 eV and 25%, with differences under 50% off and 85% right in sign). Trends between faces are barely tested. No measured case had a halogen, a precursor or a large ligand, or was on Mo or a compound.", "A random 75 early fragments were searched again, about three times as hard and from another seed. In rev-vdW-DF2 that found a state over 0.1 eV lower (3% of a mean formation energy) in 6 of them, by at most 0.8 eV. The larger ones among them had had about 50 to 65 starts on PET-MAD, where later ones have 112."], "adsorption_energy_eV": {"reaction": "CF4(g) → CF4*", "rev-vdW-DF2": -0.13, "r²SCAN+rVV10": -0.2, "optB88-vdW": -0.2, "RPBE": 0.08, "range": "0.28 eV, 184% of their mean size (0.07 eV without RPBE)", "signs": "differ, but only by RPBE's"}, "formation_energy_eV": {"reaction": "4 HF(g) + CH4(g) → CF4* + 4 H2(g)", "rev-vdW-DF2": 2.38, "r²SCAN+rVV10": 2.32, "optB88-vdW": 2.26, "RPBE": 3.05, "range": "0.79 eV, 32% of their mean size (0.12 eV without RPBE)", "signs": "agree"}, "desorption": {"about": "Whole, by detailed balance with an ideal gas, assuming that every collision sticks with no barrier, on 15 sites a nm². It may react sooner. The adsorbate's atoms vibrate harmonically on a rigid slab, with imaginary modes and those under 50 cm⁻¹ raised to that, which understates the entropy of what is loosely bound.", "°C": [200, 300, 400], "rev-vdW-DF2_zero_point_change_on_adsorbing_eV": 0.02, "free_energy_of_adsorption_at_10_Pa_eV": {"rev-vdW-DF2": [0.91, 1.11, 1.31], "r²SCAN+rVV10": [0.84, 1.04, 1.24], "optB88-vdW": [0.85, 1.05, 1.25]}, "log10_rate_constant_per_s": {"rev-vdW-DF2": [13.6, 13.7, 13.7], "r²SCAN+rVV10": [12.9, 13.1, 13.2], "optB88-vdW": [13.0, 13.1, 13.2], "range": [0.7, 0.6, 0.5]}, "unbound_at_this_structure_or_too_weakly_bound_for_a_rate_in": ["RPBE"]}, "in_rev-vdW-DF2": {"bonded": "no bond to the slab", "bonds_to_the_slab_Å": "none, and the nearest contact is 3.44 Å", "own_bonds_Å": {"F1–C2": 1.34, "C2–F3": 1.33, "C2–F4": 1.34, "C2–F5": 1.34}, "bader_charge_e": -0.04, "bader_charges_e": {"F1": -0.63, "C2": 2.46, "F3": -0.61, "F4": -0.63, "F5": -0.63}, "work_function_eV": {"clean": 5.02, "with_it": 4.94}, "largest_move_of_a_slab_atom_Å": 0.01, "wavenumbers_cm-1": "11i 5i 12 28 29 30 411 411 596 596 597 864 1169 1169 1190", "structure_Å": "F1 0.00 0.00 3.42; C2 1.14 0.54 3.87; F3 1.14 0.54 5.21; F4 1.24 1.79 3.43; F5 2.17 -0.18 3.43"}, "run_times": ["a search for a fragment's poses with the learned potential PET-MAD (69 atoms): 310 s on 16 vCPUs (AMD EPYC).", "relaxations with a learned potential, and not DFT (69 atoms): 14 s on one shared H100.", "rev-vdW-DF2 relaxation of a slab, 6 runs (64 to 69 atoms): 33 to 240 s each on 16 vCPUs (AMD EPYC, Intel Xeon).", "rev-vdW-DF2 single point on a slab, with a search for lower electronic states, 3 runs (64 to 69 atoms): 22 to 346 s each on 16 vCPUs (AMD EPYC).", "r²SCAN+rVV10 single point on a slab, with a search for lower electronic states, 2 runs (64 to 69 atoms): 210 to 218 s each on 16 vCPUs (AMD EPYC).", "optB88-vdW single point on a slab, with a search for lower electronic states, 2 runs (64 to 69 atoms): 61 to 73 s each on 16 vCPUs (AMD EPYC, Intel Xeon).", "RPBE single point on a slab, with a search for lower electronic states, 2 runs (64 to 69 atoms): 49 to 50 s each on 16 vCPUs (AMD EPYC).", "rev-vdW-DF2 force constants of an adsorbate by finite differences in the DFT code (69 atoms): 546 s on 16 vCPUs (Intel Xeon)."]}